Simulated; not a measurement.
{"formula": "Sr3CuPtO6", "space_group": "C2/c", "property": "band gap", "method": {"name": "HSE06, without phonons or spin–orbit coupling, but for the values that name the coupling", "program": "dft", "known_error": "In our tests on nine magnetic oxides of copper, HSE06's gap was always wider than the measured one, by 1.4 eV on average."}, "notes": ["Whether the gap is direct is judged in the zone of the magnetic cell, which is twice as large as the crystal's primitive cell and folds its bands.", "Excitations within a partly filled d shell can absorb light far below this gap.", "That is with the moments along c, and is only an estimate, since a magnet's band edges may be other states in the two methods.", "The remaining notes are on the crystal's structure and ground state.", "r²SCAN can choose the wrong magnetic order, or give one to a crystal that really has none."], "structure": {"cell": {"a": 9.344, "b": 9.744, "c": 6.687, "beta": 91.55}, "sites": [["Sr", "4e", 0, 0.1008, 0.25], ["Sr", "8f", 0.1855, 0.426, 0.3768], ["Cu", "4e", 0, 0.6943, 0.25], ["Pt", "4c", 0.25, 0.25, 0], ["O", "8f", 0.0557, 0.3382, 0.0358], ["O", "8f", 0.146, 0.072, 0.9288], ["O", "8f", 0.2091, 0.3134, 0.7151]], "relaxed_in": "r²SCAN", "starting_structure": "a measured one from the Crystallography Open Database"}, "values": {"band_gap_eV": 3.29, "gap_type": "indirect, but nearly direct", "least_direct_gap_eV": 3.32, "band_gap_with_spin_orbit_eV": 3.23, "sizes_of_the_largest_moments_within_atomic_spheres_μB": {"Cu": 0.71}}, "ground_state": {"method": "r²SCAN", "program": "dft", "energy_above_hull_meV_per_atom": 0, "band_gap_eV": 1.39, "band_gap_with_spin_orbit_eV": 1.33, "magnetic_order": "antiferromagnetic"}, "notes_on_the_results": {"notes": ["The gap with spin–orbit coupling is HSE06's, less the 0.06 eV that the coupling takes from the gap in r²SCAN on this structure."]}, "run_times": {"this_property": ["HSE06 single point with band energies (44 atoms, 12 k-points, bands at 4 k-points, spin-polarised): 81 s on 32 vCPUs (AMD EPYC)."]}}